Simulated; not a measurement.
{"series": "dissociative adsorption, as the strain changes (reaction: GeH₄(g) → GeH₃* + H*; crystal: Si₀.₂₅Ge₀.₇₅; face: (001)-2×1; cover of the other sites: none; at the two atoms of one dimer (bare Si and bare Si))", "what_changes": "the strain", "about": "These values are gathered from the members' own records, and the series may have further members that aren't given here. A pair of members is compared in the methods that have both. The methods disagree on it if two put it in opposite orders, each by more than any stated margin, and it's otherwise too close to tell if one is within that margin. Signs are counted likewise. A percentage is null where the mean size is within the margin. Agreement between methods doesn't show that they're right.", "quantities": [{"quantity": "the adsorption energy, in eV", "methods_and_checks": ["Plane-wave PAW DFT on slabs in the DFT code, with no zero-point terms. A learned potential proposed the structures, r²SCAN+rVV10 converged them, and any other method is a single point on those. This sort of step missed our check against measurements. Against 3 measured activation energies of hydrides' and HCl's sticking on Si(001) and Ge(001), with zero-point terms added and the lowest of our mechanisms for each, r²SCAN+rVV10 was off by 0.33 eV on average (98% of their mean size), and too low in each. On the same structures the error was 0.26 eV (77%) in HSE06-D3(BJ), 0.21 eV (62%) in rev-vdW-DF2, 0.19 eV (57%) in RPBE. An apparent activation energy of sticking is only a rough measure of the saddle's energy from the gas. RPBE has no dispersion term, so can put a state that dispersion binds, as it does a large adsorbed molecule, far too high. The methods' agreement is therefore also counted without it."], "members": [{"member": "that of growth on Si", "note": "Its own record lists a doubt.", "r²SCAN+rVV10": -0.42, "HSE06-D3(BJ)": -0.53, "rev-vdW-DF2": -0.33, "RPBE": 0.18}, {"member": "none", "r²SCAN+rVV10": -0.38, "HSE06-D3(BJ)": -0.45, "rev-vdW-DF2": -0.31, "RPBE": 0.03}], "agreement": {"margin": 0.03, "all methods but RPBE": {"on_each_member's_sign": {"agree": 2, "disagree": 0}, "on_each_pair's_order": {"agree": 0, "disagree": 0, "too_close_to_tell": 1}}, "all methods": {"on_each_member's_sign": {"agree": 0, "disagree": 1, "too_close_to_tell": 1}, "on_each_pair's_order": {"agree": 0, "disagree": 1}}, "HSE06-D3(BJ) against r²SCAN+rVV10": {"on_each_member's_sign": {"agree": 2, "disagree": 0}, "on_each_pair's_order": {"agree": 1, "disagree": 0}, "mean_difference": -0.09, "mean_absolute_difference_as_percent_of_the_mean_size": 22.5, "mean_absolute_difference_in_changes_between_members_as_percent_of_their_mean_size": 100.0}, "rev-vdW-DF2 against r²SCAN+rVV10": {"on_each_member's_sign": {"agree": 2, "disagree": 0}, "on_each_pair's_order": {"agree": 0, "disagree": 0, "too_close_to_tell": 1}, "mean_difference": 0.08, "mean_absolute_difference_as_percent_of_the_mean_size": 20.0, "mean_absolute_difference_in_changes_between_members_as_percent_of_their_mean_size": 50.0}, "RPBE against r²SCAN+rVV10": {"on_each_member's_sign": {"agree": 0, "disagree": 1, "too_close_to_tell": 1}, "on_each_pair's_order": {"agree": 0, "disagree": 1}, "mean_difference": 0.505, "mean_absolute_difference_as_percent_of_the_mean_size": 126.2, "mean_absolute_difference_in_changes_between_members_as_percent_of_their_mean_size": 475.0}}}, {"quantity": "the reaction energy, in eV", "methods_and_checks": ["Plane-wave PAW DFT on slabs in the DFT code, with no zero-point terms. A learned potential proposed the structures, r²SCAN+rVV10 converged them, and any other method is a single point on those. This sort of step missed our check against measurements. Against 3 measured activation energies of hydrides' and HCl's sticking on Si(001) and Ge(001), with zero-point terms added and the lowest of our mechanisms for each, r²SCAN+rVV10 was off by 0.33 eV on average (98% of their mean size), and too low in each. On the same structures the error was 0.26 eV (77%) in HSE06-D3(BJ), 0.21 eV (62%) in rev-vdW-DF2, 0.19 eV (57%) in RPBE. An apparent activation energy of sticking is only a rough measure of the saddle's energy from the gas. RPBE has no dispersion term, so can put a state that dispersion binds, as it does a large adsorbed molecule, far too high. The methods' agreement is therefore also counted without it."], "members": [{"member": "that of growth on Si", "note": "Its own record lists a doubt.", "r²SCAN+rVV10": -2.32, "HSE06-D3(BJ)": -2.38, "rev-vdW-DF2": -2.02, "RPBE": -1.64}, {"member": "none", "r²SCAN+rVV10": -2.35, "HSE06-D3(BJ)": -2.38, "rev-vdW-DF2": -2.05, "RPBE": -1.71}], "agreement": {"margin": 0.03, "all methods but RPBE": {"on_each_member's_sign": {"agree": 2, "disagree": 0}, "on_each_pair's_order": {"agree": 0, "disagree": 0, "too_close_to_tell": 1}}, "all methods": {"on_each_member's_sign": {"agree": 2, "disagree": 0}, "on_each_pair's_order": {"agree": 0, "disagree": 0, "too_close_to_tell": 1}}, "HSE06-D3(BJ) against r²SCAN+rVV10": {"on_each_member's_sign": {"agree": 2, "disagree": 0}, "on_each_pair's_order": {"agree": 0, "disagree": 0, "too_close_to_tell": 1}, "mean_difference": -0.045, "mean_absolute_difference_as_percent_of_the_mean_size": 1.9, "mean_absolute_difference_in_changes_between_members_as_percent_of_their_mean_size": 100.0}, "rev-vdW-DF2 against r²SCAN+rVV10": {"on_each_member's_sign": {"agree": 2, "disagree": 0}, "on_each_pair's_order": {"agree": 0, "disagree": 0, "too_close_to_tell": 1}, "mean_difference": 0.3, "mean_absolute_difference_as_percent_of_the_mean_size": 12.8, "mean_absolute_difference_in_changes_between_members_as_percent_of_their_mean_size": 0.0}, "RPBE against r²SCAN+rVV10": {"on_each_member's_sign": {"agree": 2, "disagree": 0}, "on_each_pair's_order": {"agree": 0, "disagree": 0, "too_close_to_tell": 1}, "mean_difference": 0.66, "mean_absolute_difference_as_percent_of_the_mean_size": 28.3, "mean_absolute_difference_in_changes_between_members_as_percent_of_their_mean_size": 133.3}}}]}